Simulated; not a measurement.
{"formula": "ScGa3", "space_group": "R-3m", "property": "plasma frequency and Fermi velocity", "method": {"name": "r²SCAN", "program": "The DFT code and BoltzTraP2 26.3.1", "known_error": "In our tests on 28 metals, its plasma frequencies missed the measured ones by 13% in the median and were mostly too high, most of all in the magnets Fe and FeSn, at 1.7 and 2.6 times the measured."}, "notes": ["BoltzTraP2 interpolated the bands from 786 irreducible k-points. The sums over the Fermi surface are at 300 K, without spin–orbit coupling. The plasma frequency is Drude's, unscreened. All electrons are taken to have one mean free path λ, which isn't calculated. Correlations that make electrons heavier are left out."], "structure": {"cell": {"a": 5.882, "c": 20.402}, "sites": [["Sc", "3a", 0, 0, 0], ["Sc", "6c", 0, 0, 0.2203], ["Ga", "9e", 0.5, 0, 0], ["Ga", "18h", 0.1542, 0.8458, 0.5561]], "relaxed_in": "r²SCAN", "starting_structure": "a guess, made by putting other elements into a known structure and scaling its cell"}, "values": {"plasma_frequency_eV": 4.29, "rms_fermi_velocity_1e5_m_per_s": 6.75, "resistivity_times_mean_free_path_1e-16_ohm_m2": 19.3, "lowest_plasma_frequency_eV": 4.2, "highest_plasma_frequency_eV": 4.34, "resistivity_times_mean_free_path_along_best_axis_1e-16_ohm_m2": 18.9, "resistivity_times_mean_free_path_along_worst_axis_1e-16_ohm_m2": 20.2}, "ground_state": {"method": "r²SCAN", "program": "dft", "energy_above_hull_meV_per_atom": 26, "magnetic_order": "none"}, "notes_on_the_results": {"notes": ["The plasma frequency is 4.34 eV in the ab plane and 4.20 along c, with a root mean square of 4.29. On their own k-mesh, these sums have 0.26 states per eV and atom at the Fermi level.", "The resistivity times λ is 18.9 × 10⁻¹⁶ Ω m² in the ab plane and 20.2 along c, with a harmonic mean of 19.3.", "The remaining notes are on the crystal's structure and ground state.", "The crystal lies 26 meV per atom above another structure of this formula, a measured one (COD 1523115) in space group Pm-3m."]}, "run_times": {"this_property": ["r²SCAN single point with band energies (12 atoms, 245 k-points, bands at 49 k-points): 27 s on 4 vCPUs (Intel Xeon).", "r²SCAN single point with band energies, 6 runs (12 atoms, 245 k-points): from 12 s (bands at 146 k-points) to 41 s (bands at 320 k-points) on 16 vCPUs, summing to 3.0 min.", "BoltzTraP2, band interpolation and Boltzmann transport, 4 runs (12 atoms, 5 bands): from 6 s (49 irreducible k-points) to 9 s (786 irreducible k-points) on 4 vCPUs (AMD EPYC), summing to 30 s.", "Together these used 52 vCPU-minutes."]}}